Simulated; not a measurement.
{"reaction": "[Ce(H₂O)₈]³⁺ + CHO₂⁻ ⇌ [Ce(CHO₂)(H₂O)₇]²⁺ + H₂O", "what": "Binding of CHO₂⁻, to give Ce(III) with 1 × formate, at a net charge of +2", "ligand": {"name": "formate", "as_a_neutral_molecule": "CH₂O₂", "SMILES_without_its_movable_protons,_and_with_its_donors_numbered": "[O-:1]C=[O:2]"}, "about": "An equilibrium in water at 25 °C and infinite dilution, of the sort that decides what wet etches, cleans and polishes dissolve and keep in solution. A complex here has one central atom, and is given in its lowest form found, with whatever number of bound waters that has. Ions and ligands are crossed to fill series, so many of these species would really precipitate, polymerise or react further, or form too slowly to be seen, and none of that is considered.", "series": ["Binding of CHO₂⁻, to give M(III) with 1 × formate, at a net charge of +2", "Binding of L, with a charge of −1, to give Ce(III) with 1 × L, at a net charge of +2", "Binding of CHO₂⁻, to give Ce(III) with n × formate, at a net charge of +3 − n"], "method": {"solvent": "There are two models of the water, both inside a continuum. The fuller one gives each solute 12 explicit outer waters, beyond any that are bound to its centre. The other has no outer waters. The continuum has no hydrogen bonds, and hydrates small or highly charged ions too weakly, so without outer waters a reaction that neutralises charge is often too favourable by many powers of ten.", "structures": "The learned potential OrbMol-v2, with a cheap continuum and corrections from DFT, searched the number of bound waters, the donors, the protons' places, the shape and the conformation. The lowest forms were then relaxed in B3LYP-D4 by PySCF, in C-PCM water with SMD's radii, with def2-SVP on H to F, def2-TZVP on heavier atoms (less the main groups' f functions), and diffuse functions on N, chalcogens and halogens. They were ranked by their free energy in ωB97M-V, the main method, less 8 kJ/mol for each bound water, which is our estimate of its gain from outer waters. The lowest was given outer waters, as were any close second and any likely form with one or two more bound waters, which may last only among outer ones. The lowest of those was then taken, by that method and the potential's vibrations, or by DFT's own where those were in doubt. It's used in every method. The model with no outer waters uses the form from which that cluster was begun, which needn't be its own lowest. Except under its clusters, a species is described below as it is with no outer waters.", "outer_waters": "The learned potential searched about 250 arrangements of the outer waters on that form, and B3LYP-D4 relaxed the whole of the likeliest cluster in which the solute keeps its protons and ligands. Its vibrations are from one-sided differences of DFT's forces, less the potential's estimate of their anharmonic error. A solute X has the chemical potential of X(H₂O)₁₂, less that of (H₂O)₁₂ at a twelfth of the liquid's concentration. One minimum so stands for the liquid's many arrangements. Bound waters may come off as it relaxes, which leaves more than 12 outer ones, and those further ones are subtracted at water's own chemical potential. The solute's conformation isn't searched again among the waters, so it may keep an inner hydrogen bond that they would really open. A free ligand, or an ion with only water's ligands, usually has the mean of two or three independent searches. Any CCSD(T) value with outer waters is ωB97M-V's, plus what CCSD(T) changes in the reaction without them, in which each proton is for this counted as H₃O⁺ less H₂O. There is none if a species has another form among the waters.", "free_energies": "All methods share the terms for nuclear motion: a rigid rotor with B3LYP-D4's unscaled harmonic vibrations, from differences of its forces, with Grimme's free-rotor entropy for modes under about 100 cm⁻¹. Small imaginary wavenumbers, which waters' nearly free turns often give, count as real. The terms include the spin's multiplicity and the symmetry number, which for a complex and its clusters is that of its donors on the nearest ideal polyhedron, halved if it's chiral and its ligand isn't. A linear complex has the whole molecule's, if that is larger. Other forms, conformers and orbital degeneracy aren't counted. Solutes are at 1 mol/L, and water is the pure liquid.", "stand_ins": "So it searched again, with a closed-shell element standing in for the centre, for the forms and outer waters of [Ce(H₂O)₈]³⁺, and for the forms and outer waters of [Ce(CHO₂)(H₂O)₇]²⁺. DFT relaxed both results with the real element, and the second was taken if it was clearly lower or a new form.", "energies": "Final energies are single points by PySCF, in the def2-TZVPD basis with density fitting, in SMD's continuum of water at 25 °C, with SMD18's radii for Br and I and at least 2 Å for each metal. Elements past Kr have def2's scalar-relativistic core potentials, and there is no other relativity, no spin–orbit coupling and no counterpoise correction. The second continuum is C-PCM, with 1.2 times the van der Waals radii (1.32 Å for H, and at least 2.4 Å for metals) and no surface tensions. The values in a vacuum are on the same structures. There most ions with two or more negative charges don't bind their last electrons, which only the basis holds in. Ce has def2-TZVP, with no diffuse functions. Open shells are unrestricted. Several fillings of the centre's open shell were tried where its levels lie close. ", "water": "With outer waters, a water molecule's chemical potential is the step from (H₂O)₁₂ to (H₂O)₁₃, by the means of about 16 searches of each. Without them, it's that of one molecule in the continuum, at 55.34 mol/L.", "properties": "Charges, spins and Wiberg's bond orders are of ωB97M-V's orbitals in SMD, in intrinsic atomic orbitals that are built on the free atoms' Hartree–Fock orbitals. The frontier levels are that calculation's too, where the lowest empty one is often a diffuse state, and the dipole is about the centre of mass.", "tests": "Of 464 species that were searched again with twice the starts, 13 came out over 14 kJ/mol lower with outer waters, which is 2.5 powers of ten in a constant, and 13 as much higher. The largest fall was 25 kJ/mol. Of 925 searches of outer waters on ions that had several, 1 ended over 25 kJ/mol above their middle one, or the lower of two. Such a stray is left out, but wouldn't be noticed in a complex with a ligand, which nearly always has only one. In 189 reactions with no outer waters, ωB97M-V/def2-QZVPPD was 2.9 kJ/mol from the main method on average (4.2% of their free energies' mean size). In 189 reactions with no outer waters, ωB97M-V by Psi4 was 0.9 kJ/mol from the main method on average (1.3% of their free energies' mean size).", "runs": "The runs below include those on rival forms, whose warnings needn't apply to the forms that are used."}, "results": [{"model": "with 12 outer waters", "equation": "[Ce(H₂O)₈]³⁺ + CHO₂⁻ ⇌ [Ce(CHO₂)(H₂O)₇]²⁺ + H₂O", "known_error": "Against 553 binding constants that were measured, or follow from measured constants, ωB97M-V's values with 12 outer waters were 2.5 powers of ten off on average (50% of their mean size), with a mean error of +1.8. The other methods' average misses were: PBE0-D3(BJ) 3.3, r²SCAN-D4 2.9, CCSD(T) 2.5 (on 131). Between like-charged cases that differ only in the ion or the ligand, the 2741 changes were off by 67% of their measured mean size, and 92% of the 1754 of a power of ten or more had the right sign. Within one oxidation state, the 2708 changes were off by 67% of their measured mean size, and 92% of the 1736 of a power of ten or more had the right sign. The check of ωB97M-V, whose marks were 2 powers of ten, 50% and 85%, was missed. For the 270 with a ligand that we class, like this one, as binding by one donor, the mean error was +0.3, with a standard deviation of 1.9. For the 51 with this case's charges, the mean error was +0.3, with a standard deviation of 2.1. For the 12 with this ion, the mean error was +1.8, with a standard deviation of 2.0. For the 4 with this ligand, the mean error was +1.9.", "scatter": "Independent searches of one solute's outer waters scatter by about 6 kJ/mol, which here is a standard deviation of about 1.4 in the value.", "log₁₀ K of binding": {"ωB97M-V": 2.3, "PBE0-D3(BJ)": 2.1, "r²SCAN-D4": 2.4}, "agreement": "The 3 methods agree in sign, and span 0.3, or 13% of ωB97M-V's value. They share the structures and the model of the water, whose errors aren't in that spread."}, {"model": "with no outer waters", "equation": "[Ce(H₂O)₈]³⁺ + CHO₂⁻ ⇌ [Ce(CHO₂)(H₂O)₇]²⁺ + H₂O", "known_error": "Against 553 binding constants that were measured, or follow from measured constants, ωB97M-V's values with no outer waters were 9.3 powers of ten off on average (185% of their mean size), with a mean error of +9.3. The other methods' average misses were: PBE0-D3(BJ) 10.0, r²SCAN-D4 10.1, LC-ωPBE-D3(BJ) 10.4, CCSD(T) 9.1 (on 188). Between like-charged cases that differ only in the ion or the ligand, the 2741 changes were off by 121% of their measured mean size, and 93% of the 1754 of a power of ten or more had the right sign. Within one oxidation state, the 2708 changes were off by 120% of their measured mean size, and 93% of the 1736 of a power of ten or more had the right sign. The check of ωB97M-V, whose marks were 2 powers of ten, 50% and 85%, was missed. For the 270 with a ligand that we class, like this one, as binding by one donor, the mean error was +6.9, with a standard deviation of 5.1. For the 51 with this case's charges, the mean error was +10.5, with a standard deviation of 5.4. For the 12 with this ion, the mean error was +8.8, with a standard deviation of 4.4. For the 4 with this ligand, the mean error was +5.5.", "log₁₀ K of binding": {"ωB97M-V": 5.9, "PBE0-D3(BJ)": 6.1, "r²SCAN-D4": 6.8, "LC-ωPBE-D3(BJ)": 5.6}, "agreement": "The 4 methods agree in sign, and span 1.2, or 20% of ωB97M-V's value. They share the structures and the model of the water, whose errors aren't in that spread.", "in_another_continuum": {"ωB97M-V in C-PCM": 11.8}}], "free_energy's_parts_kJ_per_mol": {"ωB97M-V energy in a vacuum": -1156.3, "ωB97M-V SMD solvation": 1101.0, "B3LYP-D4 nuclear motion, with spin and symmetry": 21.9, "total with no outer waters": -33.5, "ωB97M-V change to the model with outer waters": 20.2, "total with 12 outer waters": -13.2}, "species": [{"species": "[Ce(H₂O)₈]³⁺", "spin": "doublet", "spins_tried": ["doublet"], "ωB97M-V_⟨S²⟩": 0.75, "coordination_number": 8, "shape": "square antiprismatic", "bonds_to_the_centre": [{"donor": "H₂O", "B3LYP-D4_lengths_Å": [2.553, 2.557, 2.558, 2.562, 2.57, 2.571, 2.587, 2.587], "ωB97M-V_bond_orders": [0.32, 0.32, 0.32, 0.32, 0.31, 0.31, 0.3, 0.3]}], "ωB97M-V_charges_e": {"Ce": 1.59, "H₂O, on average": 0.18}, "ωB97M-V_spin_on_the_centre": 1.0, "most_positive_proton": {"on": "O", "ωB97M-V_charge_e": 0.432, "B3LYP-D4_bond_length_Å": 0.971}, "ωB97M-V_levels_eV": {"highest filled": -9.406, "lowest empty": 0.148}, "ωB97M-V_dipole_D": 0.64, "ωB97M-V_SMD_solvation_energy_kJ_per_mol": -1853.2, "B3LYP-D4_zero_point_energy_kJ_per_mol": 493.0, "symmetry_number": 8, "searched": {"relaxations by the learned potential": 528, "constitutions ranked by DFT": 22, "forms that DFT began to relax": 13}, "other_forms": [{"form": "[Ce(H₂O)₉]³⁺", "spin": "doublet", "shape": "tricapped trigonal prismatic", "donors": {"H₂O": 9}, "free_energy_above_it_with_no_outer_waters_kJ_per_mol": {"ωB97M-V": -2.5, "PBE0-D3(BJ)": 3.0, "r²SCAN-D4": -5.6, "LC-ωPBE-D3(BJ)": 4.5}}, {"form": "[Ce(H₂O)₇]³⁺", "spin": "doublet", "shape": "capped octahedral", "donors": {"H₂O": 7}, "free_energy_above_it_with_no_outer_waters_kJ_per_mol": {"ωB97M-V": 10.2, "PBE0-D3(BJ)": 6.1, "r²SCAN-D4": 14.4, "LC-ωPBE-D3(BJ)": 4.2}}], "forms_compared_with_outer_waters": {"about": "Each is from its own search, and as DFT left it. ", "forms": [{"form": "[Ce(H₂O)₈]³⁺", "spin": "doublet", "shape": "square antiprismatic", "donors": {"H₂O": 8}}, {"form": "[Ce(H₂O)₉]³⁺", "spin": "doublet", "shape": "capped square antiprismatic", "donors": {"H₂O": 9}}]}, "its_clusters_with_outer_waters": [{"hydrogen_bonds_given_to_the_outer_waters": 15, "hydrogen_bonds_taken_from_them": 6, "ωB97M-V_charge_on_them_e": 0.63, "B3LYP-D4_bonds_to_the_centre_Å": {"H₂O": [2.527, 2.54, 2.597, 2.598, 2.6, 2.601, 2.615, 2.618]}, "ωB97M-V_chemical_potential_less_that_with_no_outer_waters_kJ_per_mol": -4.1}, {"hydrogen_bonds_given_to_the_outer_waters": 15, "hydrogen_bonds_taken_from_them": 2, "ωB97M-V_charge_on_them_e": 0.85, "B3LYP-D4_bonds_to_the_centre_Å": {"H₂O": [2.527, 2.531, 2.538, 2.554, 2.568, 2.568, 2.625, 2.665]}, "ωB97M-V_chemical_potential_less_that_with_no_outer_waters_kJ_per_mol": -20.2}]}, {"species": "CHO₂⁻", "spin": "singlet", "ωB97M-V_most_negative_donor's_charge_e": -0.79, "ωB97M-V_levels_eV": {"highest filled": -9.673, "lowest empty": 1.346}, "ωB97M-V_dipole_D": 2.6, "ωB97M-V_SMD_solvation_energy_kJ_per_mol": -293.4, "B3LYP-D4_zero_point_energy_kJ_per_mol": 53.9, "symmetry_number": 2, "searched": {"relaxations by the learned potential": 132, "constitutions ranked by DFT": 1, "forms that DFT began to relax": 1}, "its_clusters_with_outer_waters": [{"hydrogen_bonds_given_to_the_outer_waters": 0, "hydrogen_bonds_taken_from_them": 5, "ωB97M-V_charge_on_them_e": -0.35, "ωB97M-V_chemical_potential_less_that_with_no_outer_waters_kJ_per_mol": -6.1}, {"hydrogen_bonds_given_to_the_outer_waters": 0, "hydrogen_bonds_taken_from_them": 4, "ωB97M-V_charge_on_them_e": -0.31, "ωB97M-V_chemical_potential_less_that_with_no_outer_waters_kJ_per_mol": -7.2}, {"hydrogen_bonds_given_to_the_outer_waters": 0, "hydrogen_bonds_taken_from_them": 5, "ωB97M-V_charge_on_them_e": -0.34, "ωB97M-V_chemical_potential_less_that_with_no_outer_waters_kJ_per_mol": -8.3}]}, {"species": "[Ce(CHO₂)(H₂O)₇]²⁺", "spin": "doublet", "spins_tried": ["doublet"], "ωB97M-V_⟨S²⟩": 0.75, "coordination_number": 8, "shape": "dodecahedral", "bonds_to_the_centre": [{"donor": "carboxyl O of CHO₂", "B3LYP-D4_lengths_Å": [2.433], "ωB97M-V_bond_orders": [0.45]}, {"donor": "H₂O", "B3LYP-D4_lengths_Å": [2.545, 2.564, 2.57, 2.592, 2.6, 2.607, 2.616], "ωB97M-V_bond_orders": [0.34, 0.31, 0.31, 0.29, 0.29, 0.29, 0.28]}], "ωB97M-V_charges_e": {"Ce": 1.53, "CHO₂": -0.62, "H₂O, on average": 0.15}, "ωB97M-V_spin_on_the_centre": 1.01, "most_positive_proton": {"on": "O", "ωB97M-V_charge_e": 0.431, "B3LYP-D4_bond_length_Å": 0.97}, "ωB97M-V_levels_eV": {"highest filled": -9.15, "lowest empty": 0.251}, "ωB97M-V_dipole_D": 21.28, "ωB97M-V_SMD_solvation_energy_kJ_per_mol": -1014.8, "B3LYP-D4_zero_point_energy_kJ_per_mol": 495.3, "symmetry_number": 1, "searched": {"relaxations by the learned potential": 880, "constitutions ranked by DFT": 70, "forms that DFT began to relax": 25}, "other_forms": [{"form": "[Ce(CHO₂)(H₂O)₈]²⁺", "spin": "doublet", "shape": "tricapped trigonal prismatic", "donors": {"carboxyl O of CHO₂": 1, "H₂O": 8}, "free_energy_above_it_with_no_outer_waters_kJ_per_mol": {"ωB97M-V": 0.6, "PBE0-D3(BJ)": 7.2, "r²SCAN-D4": 0.5, "LC-ωPBE-D3(BJ)": 8.8}}, {"form": "[Ce(CHO₂)(H₂O)₇]²⁺", "spin": "doublet", "shape": "capped square antiprismatic", "donors": {"carboxyl O of CHO₂": 2, "H₂O": 7}, "free_energy_above_it_with_no_outer_waters_kJ_per_mol": {"ωB97M-V": 0.2, "PBE0-D3(BJ)": 8.8, "r²SCAN-D4": 4.0, "LC-ωPBE-D3(BJ)": 4.3}}], "B3LYP-D4_harmonic_wavenumbers_cm⁻¹": "18 32 41 50 57 63 73 83 84 89 102 108 112 115 119 122 127 139 148 149 154 204 211 213 230 235 240 249 255 268 271 273 280 289 312 324 329 379 388 399 401 438 492 536 742 938 1067 1370 1396 1560 1560 1566 1573 1573 1575 1576 1613 2990 3125 3755 3756 3757 3759 3759 3760 3808 3832 3837 3837 3837 3838 3840", "B3LYP-D4_atoms_Å": "Ce 0.000 0.000 0.000; O -1.238 -0.919 -1.883; C -1.989 -0.484 -2.811; O -2.364 0.700 -2.956; H -2.336 -1.237 -3.554; O 1.535 -0.702 1.968; O 1.757 1.261 -1.389; O -1.906 0.346 1.680; O 1.709 -1.702 -0.973; O -0.860 -2.331 0.790; O -1.284 2.002 -0.905; O 0.694 2.129 1.352; H -0.745 2.756 -1.191; H -0.263 -2.848 1.353; H 2.007 2.144 -1.072; H -1.966 -0.258 2.437; H 0.097 2.353 2.084; H 1.656 -1.654 2.109; H 2.526 -1.806 -0.460; H 1.313 -0.338 2.840; H -1.107 -2.926 0.064; H 1.353 -2.600 -1.068; H -2.039 1.237 2.042; H 1.579 2.099 1.749; H -1.726 1.642 -1.728; H 2.593 0.798 -1.560", "forms_compared_with_outer_waters": {"about": "Each is from its own search, and as DFT left it. Their free energies are by ωB97M-V and B3LYP-D4's vibrations, since the learned potential's were in doubt here.", "forms": [{"form": "[Ce(CHO₂)(H₂O)₇]²⁺", "spin": "doublet", "shape": "dodecahedral", "donors": {"carboxyl O of CHO₂": 1, "H₂O": 7}, "free_energy_kJ_per_mol": 0}, {"form": "[Ce(CHO₂)(H₂O)₇]²⁺", "spin": "doublet", "shape": "square antiprismatic", "donors": {"carboxyl O of CHO₂": 1, "H₂O": 7}, "free_energy_kJ_per_mol": 9}]}, "its_clusters_with_outer_waters": [{"hydrogen_bonds_given_to_the_outer_waters": 13, "hydrogen_bonds_taken_from_them": 4, "ωB97M-V_charge_on_them_e": 0.55, "B3LYP-D4_bonds_to_the_centre_Å": {"carboxyl O of CHO₂": [2.512], "H₂O": [2.531, 2.549, 2.577, 2.584, 2.597, 2.632, 2.638]}, "ωB97M-V_chemical_potential_less_that_with_no_outer_waters_kJ_per_mol": -8.1}], "the_first_cluster's_B3LYP-D4_atoms_Å": "Ce 0.000 0.000 0.000; O -1.465 -1.214 -1.640; C -2.258 -0.879 -2.580; O -2.624 0.283 -2.850; H -2.650 -1.713 -3.204; O 1.897 -0.448 1.717; O 1.145 1.143 -2.006; O -1.693 0.436 1.855; O 1.602 -1.569 -1.175; O -0.510 -2.319 1.136; O -1.617 1.810 -0.887; O 0.781 2.337 0.942; H -1.127 2.587 -1.222; H 0.315 -2.673 1.544; H 1.053 2.118 -1.966; H -2.017 -0.332 2.381; H 0.237 2.522 1.741; H 1.999 -1.408 1.908; H 2.452 -1.178 -1.472; H 1.855 0.023 2.583; H -0.746 -2.975 0.438; H 1.755 -2.520 -0.961; H -1.386 1.114 2.499; H 1.713 2.451 1.259; H -2.027 1.367 -1.678; H 2.106 0.940 -2.063; O 1.916 1.224 3.897; H 2.374 1.020 4.726; H 2.515 1.823 3.383; O 3.683 0.094 -1.876; H 4.422 0.025 -2.498; H 4.073 0.249 -0.980; O -2.480 -1.949 2.981; H -2.162 -2.140 3.877; H -1.762 -2.259 2.378; O -0.506 2.349 3.395; H -0.826 3.054 3.977; H 0.324 1.994 3.796; O 3.263 2.646 2.033; H 3.741 3.507 2.088; H 3.851 2.005 1.576; O 4.581 5.056 2.217; H 5.021 5.161 3.075; H 3.984 5.819 2.156; O 1.698 -4.226 -0.578; H 2.198 -4.821 -1.186; H 0.749 -4.302 -0.814; O -1.010 -3.820 -1.105; H -1.811 -4.357 -1.191; H -1.235 -2.918 -1.456; O 4.307 0.443 0.740; H 5.042 -0.062 1.121; H 3.482 0.026 1.094; O 1.983 -3.193 1.909; H 2.112 -3.825 2.631; H 2.021 -3.707 1.065; O 0.387 3.724 -1.356; H 0.598 4.664 -1.450; H 0.589 3.471 -0.423; O 3.089 -5.864 -2.297; H 3.672 -5.372 -2.896; H 3.675 -6.497 -1.853"}], "run_times": ["a search by a learned potential (OrbMol-v2, with a cheap continuum), with single points by B3LYP-D4 in C-PCM water in PySCF, 4 runs (3 to 31 atoms): 18 to 796 s each on 8 vCPUs (AMD EPYC).", "relaxation of the likeliest forms by B3LYP-D4 in C-PCM water, in PySCF, 8 runs (23 to 31 atoms): 511 to 3,030 s each on 16 vCPUs (AMD EPYC, Intel Xeon).", "a search by a learned potential (OrbMol-v2, with a cheap continuum), with single points and forces by B3LYP-D4 in C-PCM water in PySCF, 3 runs (23 to 31 atoms): 680 to 2,250 s each on 8 vCPUs (AMD EPYC).", "a search by a learned potential (OrbMol-v2, with a cheap continuum and a closed-shell stand-in for the centre), with single points by B3LYP-D4 in C-PCM water in PySCF, 2 runs (28 to 29 atoms): 506 to 1,553 s each on 8 vCPUs (AMD EPYC).", "a search by a learned potential (OrbMol-v2, with a cheap continuum and a closed-shell stand-in for the centre), with single points and forces by B3LYP-D4 in C-PCM water in PySCF, 2 runs (28 to 29 atoms): 740 to 2,591 s each on 8 vCPUs (AMD EPYC).", "relaxation of the likeliest forms by B3LYP-D4 in C-PCM water, in PySCF (19 atoms): 372 s on 8 vCPUs (AMD EPYC).", "relaxation of the likeliest forms by B3LYP-D4 in C-PCM water, in PySCF, 2 runs (3 to 4 atoms): 17 to 28 s each on 4 vCPUs (AMD EPYC).", "vibrations by B3LYP-D4 in C-PCM water, in PySCF, 2 runs (3 to 4 atoms): 5 to 17 s each on 4 vCPUs (AMD EPYC).", "def2-TZVPD single points in PySCF, in four functionals in SMD water, and in ωB97M-V also in C-PCM and a vacuum, 10 runs (3 to 25 atoms): 11 to 1,408 s each on 4 vCPUs (AMD EPYC, Intel Xeon).", "def2-TZVPD single points in PySCF, in four functionals in SMD water, and in ωB97M-V also in C-PCM and a vacuum, 8 runs (26 to 29 atoms): 748 to 1,903 s each on 8 vCPUs (AMD EPYC, Intel Xeon).", "vibrations by B3LYP-D4 in C-PCM water, in PySCF, 5 runs (26 to 29 atoms): 833 to 1,259 s each on 32 vCPUs (AMD EPYC, Intel Xeon).", "vibrations by B3LYP-D4 in C-PCM water, in PySCF, 2 runs (22 to 25 atoms): 736 to 1,107 s each on 16 vCPUs (AMD EPYC).", "a search of outer waters by a learned potential (OrbMol-v2, with a cheap continuum), 9 runs (40 to 65 atoms): 508 to 1,706 s each on 32 vCPUs (AMD EPYC, Intel Xeon).", "relaxation with outer waters by B3LYP-D4 in C-PCM water, in PySCF, 12 runs (61 to 65 atoms): 1,302 to 3,813 s each on 32 vCPUs (AMD EPYC, Intel Xeon).", "a search of outer waters by a learned potential (OrbMol-v2, with a cheap continuum), with a closed-shell stand-in for the centre, 6 runs (61 to 65 atoms): 1,492 to 2,475 s each on 32 vCPUs (AMD EPYC, Intel Xeon).", "def2-TZVPD single points in PySCF, in three functionals in SMD water, 6 runs (61 to 65 atoms): 1,321 to 1,954 s each on 32 vCPUs (AMD EPYC, Intel Xeon).", "vibrations with outer waters by B3LYP-D4 in C-PCM water, in PySCF, 26 runs (40 to 65 atoms): 761 to 5,894 s each on 32 vCPUs (AMD EPYC, Intel Xeon).", "relaxation with outer waters by B3LYP-D4 in C-PCM water, in PySCF, 3 runs (40 atoms): 294 to 530 s each on 16 vCPUs (AMD EPYC).", "def2-TZVPD single points in PySCF, in three functionals in SMD water, 3 runs (40 atoms): 764 to 942 s each on 8 vCPUs (AMD EPYC)."]}